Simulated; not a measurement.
{"formula": "Y2BiRuO8", "space_group": "Cmmm", "property": "phonon spectrum", "method": {"name": "harmonic phonons by finite displacements in r²SCAN", "program": "Our DFT code for the forces and phonopy 4.13 for the interpolation, with our own scripts for the force constants and sums", "known_error": "In our tests of r²SCAN, 11 of 136 crystals with a measured structure had an imaginary mode, and in 7 crystals whose lowest mode was at 20i to 73i cm⁻¹, VASP's lay within 9 cm⁻¹ of it."}, "notes": ["The force constants are from frozen waves at 6 distinct wavevectors, on a superlattice that is at least 9 Å across.", "The zone's boundary is listed only where a wave doubles the cell.", "The dispersion's lines are in the reciprocal axes of the conventional cell, and run from Γ up to the wave that doubles the primitive cell. A point with * is interpolated, which is least sure for the lowest branches, and can make a real mode imaginary. On a superlattice under 10 Å across, a low mode with * can be off by half or more, as one was in our test of HfVGe. Without the LO–TO splitting, its longitudinal modes may be too low at ζ = 0, and any interpolated point is less sure.", "A negative frequency is an imaginary one.", "Wavevectors q are in the reciprocal axes of the conventional cell.", "The vibrations are calculated without spin–orbit coupling, which can shift them with such heavy atoms.", "The remaining notes are on the crystal's structure and ground state.", "The magnetic orders were compared without spin–orbit coupling, which is strong on Ru, and can change which is lowest.", "r²SCAN can choose the wrong magnetic order, or give one to a crystal that really has none."], "caution": "Some of these results are doubtful; see the notes after them.", "structure": {"cell": {"a": 6.935, "b": 7.102, "c": 6.648}, "sites": [["Y", "4k", 0, 0, 0.2534], ["Bi", "2b", 0.5, 0, 0], ["Ru", "2c", 0.5, 0, 0.5], ["O", "4g", 0.1983, 0, 0], ["O", "4h", 0.2318, 0, 0.5], ["O", "8n", 0, 0.3193, 0.2714]], "relaxed_in": "r²SCAN", "starting_structure": "a calculated one from the Alexandria database"}, "values": {"has_imaginary_modes": true, "most_imaginary_frequency_cm-1": -211, "most_imaginary_at": "q = (0, 0, 1/2)", "highest_frequency_cm-1": 745, "optical_frequencies_at_gamma_cm-1": [-170, 80, 90, 111, 113, 153, 166, 174, 192, 198, 219, 231, 248, 258, 273, 293, 342, 357, 360, 371, 395, 400, 405, 420, 441, 505, 531, 549, 574, 576, 586, 630, 745], "frequencies_at_zone_boundary_cm-1": {"q = (0, 0, 1/2)": [-211, 62, 76, 82, 90, 141, 146, 157, 161, 169, 175, 178, 185, 193, 221, 248, 251, 268, 320, 353, 363, 372, 383, 390, 391, 416, 437, 446, 450, 520, 532, 566, 570, 591, 664, 705], "q = (1, 0, 1/2)": [-103, 70, 73, 83, 100, 148, 148, 150, 165, 170, 173, 173, 194, 201, 237, 264, 274, 297, 328, 333, 352, 361, 370, 408, 416, 426, 433, 451, 474, 519, 542, 578, 580, 593, 661, 668], "q = (1/2, 1/2, 1/2)": [-95, 89, 110, 115, 123, 134, 136, 152, 157, 158, 159, 188, 221, 221, 224, 233, 250, 286, 292, 343, 349, 371, 378, 391, 404, 428, 444, 463, 497, 509, 538, 551, 594, 602, 636, 700], "q = (1, 0, 0)": [20, 46, 49, 56, 87, 108, 116, 137, 146, 179, 187, 193, 207, 233, 251, 269, 277, 290, 308, 335, 350, 361, 388, 389, 397, 424, 446, 452, 483, 505, 565, 568, 586, 603, 637, 701], "q = (1/2, 1/2, 0)": [73, 93, 99, 104, 114, 123, 126, 134, 157, 171, 175, 182, 217, 218, 234, 244, 262, 276, 304, 350, 352, 364, 370, 379, 403, 413, 442, 443, 470, 555, 563, 572, 580, 597, 602, 736]}, "dispersion_cm-1": {"(ζ, 0, 0)": {"ζ = 0": [-170, 0, 0, 0, 80, 89, 111, 113, 153, 166, 174, 192, 198, 219, 231, 248, 258, 273, 293, 342, 357, 360, 371, 395, 400, 405, 420, 441, 505, 531, 549, 574, 576, 586, 630, 745], "ζ = 1/2*": [55, 70, 96, 98, 100, 110, 130, 136, 145, 173, 173, 186, 220, 230, 240, 251, 282, 290, 300, 347, 352, 357, 368, 375, 403, 411, 425, 441, 469, 511, 563, 568, 582, 601, 647, 738], "ζ = 1": [20, 46, 49, 56, 87, 108, 116, 137, 146, 179, 187, 193, 207, 233, 251, 269, 277, 290, 308, 335, 350, 361, 388, 389, 397, 424, 446, 452, 483, 505, 565, 568, 586, 603, 637, 701]}, "(0, ζ, 0)": {"ζ = 0": [-170, 0, 0, 0, 80, 89, 111, 113, 153, 166, 174, 192, 198, 219, 231, 248, 258, 273, 293, 342, 357, 360, 371, 395, 400, 405, 420, 441, 505, 531, 549, 574, 576, 586, 630, 745], "ζ = 1/2*": [-37, 47, 67, 93, 103, 111, 114, 147, 160, 171, 172, 179, 192, 212, 244, 250, 251, 278, 279, 340, 348, 357, 392, 399, 402, 423, 430, 447, 505, 551, 558, 577, 582, 585, 590, 722], "ζ = 1": [20, 46, 49, 56, 87, 108, 116, 137, 146, 179, 187, 193, 207, 233, 251, 269, 277, 290, 308, 335, 350, 361, 388, 389, 397, 424, 446, 452, 483, 505, 565, 568, 586, 603, 637, 701]}, "(0, 0, ζ)": {"ζ = 0": [-170, 0, 0, 0, 80, 89, 111, 113, 153, 166, 174, 192, 198, 219, 231, 248, 258, 273, 293, 342, 357, 360, 371, 395, 400, 405, 420, 441, 505, 531, 549, 574, 576, 586, 630, 745], "ζ = 1/4*": [-194, 40, 48, 88, 89, 99, 108, 145, 158, 170, 187, 188, 195, 197, 219, 254, 259, 267, 307, 351, 356, 367, 369, 394, 399, 418, 421, 439, 495, 512, 541, 572, 574, 589, 645, 727], "ζ = 1/2": [-211, 62, 76, 82, 90, 141, 146, 157, 161, 169, 175, 178, 185, 193, 221, 248, 251, 268, 320, 353, 363, 372, 383, 390, 391, 416, 437, 446, 450, 520, 532, 566, 570, 591, 664, 705]}}, "density_of_states": {"bin_width_cm-1": 40, "percent_of_modes": [1, 4, 9, 9, 10, 6, 8, 4, 6, 8, 7, 5, 4, 3, 8, 2, 1, 2, 1], "percent_imaginary": 1.8}, "mean_frequency_cm-1": null, "zero_point_energy_meV_per_atom": null, "vibrational_entropy_J_per_K_mol_atoms": null, "isochoric_heat_capacity_J_per_K_mol_atoms": null}, "ground_state": {"method": "r²SCAN", "program": "our DFT code", "energy_above_hull_meV_per_atom": 96, "magnetic_order": "antiferromagnetic"}, "notes_on_the_results": {"notes": ["With so small a gap the electrons are smeared by 0.15 eV, as a metal's are, which can put some of them across it.", "The band gap in r²SCAN is too small for Born charges, so the LO–TO splitting is left out near Γ, and the top of each band of modes may be too low. So may the highest frequency, and any gap between the bands may be too wide or not be real.", "There are imaginary modes at 4 of the 6 wavevectors that were calculated. The lowest calculated mode is 211i cm⁻¹ at q = (0, 0, 1/2). It has 67% of its kinetic energy on O and 26% on Bi. O moves furthest. So the crystal would distort at 0 K, unless zero-point motion prevents it. Heat can make such a structure stable, which harmonic phonons can't show.", "The sums over the modes don't count as values, since they need every mode to be real. With every imaginary mode, which is 1.8% of all, taken as a real one of the same size, the sums over the zone give a mean frequency of 318 cm⁻¹, a zero-point energy of 59.1 meV per atom, and at 298 K an entropy of 22.0 and a heat capacity of 20.0 J/(K·mol of atoms).", "The forces are those of its calculated antiferromagnetic order at 0 K.", "The remaining notes are on the crystal's structure and ground state.", "Without a U, the gap in r²SCAN of a compound with moments on an open d shell can be several times too narrow."]}, "run_times": {"this_property": ["Our DFT code, r²SCAN single point, 55 runs (spin-polarised): from 32 s (24 atoms, 240 k-points) to 10 min (48 atoms, 120 k-points) on 16 vCPUs, summing to 4.0 h.", "phonopy, phonon spectrum and thermal properties from given force constants (12 atoms): 1 s on 4 vCPUs (AMD EPYC).", "phonopy, phonon density of states from given force constants (12 atoms): 1 s on 4 vCPUs (AMD EPYC).", "phonopy, phonon dispersion from given force constants (12 atoms): 1 s on 4 vCPUs (AMD EPYC).", "Together these used 64 vCPU-hours."]}}